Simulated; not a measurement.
{"material": "Ni(001) on LiTaO₃(11−20) (lithium niobate structure)", "family": "metal films on oxides and halides", "design": {"metal": "Ni(001)", "substrate": "LiTaO3(11-20)"}, "interface": "Ni(001) on LiTaO₃(11−20) (lithium niobate structure)", "metal_structure": "fcc", "model": "A clean film on a clean face, at 0 K. It is strained to a common cell with at least six of its atoms to a layer, and never to a smaller one or a multiple of that, even where the two lattices match, so it usually meets the face at many different sites. The work of adhesion is the work to part them, or twice the metal's surface energy if that is less. The contact angle follows from it by the Young–Dupré equation.", "method": "r²SCAN+rVV10 with PAW, in the DFT code. The learned potential PET-MAD searched for the face's reconstruction and the film's placing, and DFT relaxed the lowest that it found, with the ceramic's lower half held and the film's outer layers rigid. There is no dipole correction. The search had left different reconstructions on the slab's top and its underside, and the film was laid on each. The first is the top's, and the second is the underside's, copied to the top. The work is counted from the more stable interface, which is the first, to the lower of the two bare slabs and of the two free films. The structures, the distances and the work before the sides relax are that interface's. The ceramic's surface energy is that of a slab with the lower of those two reconstructions on both sides, by r²SCAN+rVV10, with its own PAW datasets and a smooth cutoff centred on 540 eV. Each material's crystal, the ceramic's surface energy and the metal's were calculated once beforehand, and aren't among this design's timed runs. The crystals are from the DFT code, and a surface energy whose method isn't given above is from the DFT code.", "check_against_measurements": {"summary": "The work of adhesion was compared with published wetting, mostly read at second hand (Harding 1970, Ogino 1973, Li 1992, Gladkikh 2015, and others). Nearly all is of liquid drops, whose works were divided by 0.78, the median ratio of the liquids' measured tensions to the calculated surface energies. On 46 pairs, changes were 0.73 J/m² off, against 0.84 for predicting none, but changes of substrate alone were no better than predicting none, and Fe, Co and Ni on silica came out about 1 J/m² too low. So the least change is supported only for a change of metal. A single contact angle, fitted to all pairs, does better, at 0.60. Pairs that reacted in the laboratory were left out, though some are allowed here, such as Ti on MgO. The angle was not scored, and the height and the barrier are unchecked. Three pairs that were found later, on Y₂O₃ and BaTiO₃, were missed by 0.4 to 0.6 J/m², and leave those figures nearly as they are. Only 16 of the listed crystals were compared, so the rest are unchecked, as are films of Sb, Bi and compounds.", "properties": {"work of adhesion": {"bar": "missed, with an error in a change of 0.73 J/m² where at most 0.45 was allowed, and 73% of signs right where 80% were needed", "least_change_taken_as_resolved": "0.8 J/m²"}}, "failed": {"a work of adhesion's change between two substrates": "an error in a change of 0.68 J/m², against a bar of 0.45 and 0.60 for predicting no change"}}, "warnings": ["The pair was screened for reactions by a potential with no spin, which can miss this metal's.", "There is no Hubbard U, and no spin unless the metal is a magnet, so electrons that pass to the oxide's cations are poorly described."], "caution": "Some of these results are doubtful; see the notes after them.", "work_of_adhesion_J_per_m2": 1.65, "work_to_part_J_per_m2": 1.65, "work_to_part_before_sides_relax_J_per_m2": 2.96, "work_to_part_by_PET_MAD_J_per_m2": null, "given_back_as_sides_relax_J_per_m2": null, "contact_angle_degrees": 116, "metal_surface_energy_J_per_m2": 2.91, "ceramic_surface_energy_mean_of_both_faces_J_per_m2": 1.48, "first_layer_above_highest_ceramic_atom_angstrom": 1.57, "first_layer_to_nearest_ceramic_atom": {"Ni–O": {"least_angstrom": 1.9, "mean_angstrom": 2.27, "film_atoms": 7, "film_atoms_near_the_least": 5, "near_means_within_angstrom": 0.35}, "Ni–Li": {"least_angstrom": 2.66, "mean_angstrom": 3.16, "film_atoms": 7, "film_atoms_near_the_least": 3, "near_means_within_angstrom": 0.35}, "Ni–Ta": {"least_angstrom": 2.49, "mean_angstrom": 3.03, "film_atoms": 7, "film_atoms_near_the_least": 2, "near_means_within_angstrom": 0.35}}, "in_the_top_angstrom_of_a_cell_of_the_bare_face": "3 O, 2 Li and 1 Ta, for the reconstruction under the film", "area_angstrom2": 40.6, "film_principal_strains": [0.0143, -0.0471], "angle_as_laid_between_film_shortest_in_plane_bond_and_face_shortest_repeat_degrees": 25.4, "k_mesh": [5, 4, 1], "electron_barrier_with_HSE06_edges_eV": 1.63, "ceramic_HSE06_gap_on_its_mesh_eV": 5.5, "barrier_range_over_the_middle_atoms_eV": 0.64, "barrier_definition": "The bulk's HSE06 conduction edge, lined up on the electrostatic potential at the slab's middle atoms, less the slab's r²SCAN+rVV10 Fermi level. The range is the span of those atoms' line-ups. That span is between single sites of a thin, relaxed slab, and isn't the mean's error. In 173 test designs the innermost atoms alone moved the mean by at most about 0.25 eV.", "crystals": ["LiTaO₃ is indexed in R3c, with a = 5.116 Å, c = 13.763 Å, as DFT relaxed it. It started from the Crystallography Open Database's entry 2101846, which PET-MAD relaxed first."], "structure_relaxed_by_PET_MAD": {"cell_angstrom": [[0.481, 5.435, 0.0], [-7.479, 0.0, 0.0], [0.0, 0.0, 28.185]], "elements": ["O", "O", "O", "Li", "Li", "Ta", "Ta", "O", "O", "O", "O", "O", "O", "Li", "Li", "Ta", "Ta", "O", "O", "O", "O", "O", "O", "Li", "Li", "Ta", "Ta", "O", "O", "O", "O", "O", "O", "Li", "Li", "Ta", "Ta", "O", "O", "O", "Ni", "Ni", "Ni", "Ni", "Ni", "Ni", "Ni", "Ni", "Ni", "Ni", "Ni", "Ni", "Ni", "Ni", "Ni", "Ni", "Ni", "Ni", "Ni", "Ni", "Ni", "Ni", "Ni", "Ni", "Ni", "Ni", "Ni", "Ni"], "positions_angstrom": [[-5.466, 0.146, 5.868], [-0.092, 4.885, 6.548], [-7.205, 2.365, 6.185], [-6.221, 3.917, 5.5], [-3.553, 5.169, 7.16], [-0.966, 3.341, 7.436], [-6.665, 0.72, 7.097], [-2.742, 3.482, 7.128], [-5.316, 4.712, 8.332], [-0.912, 1.531, 8.319], [-0.644, 4.174, 9.078], [-5.748, 1.802, 8.541], [-3.409, 0.478, 9.152], [-4.297, 3.025, 8.436], [-7.16, 2.681, 9.97], [-5.335, 0.293, 9.916], [-1.669, 0.529, 9.919], [-7.137, 0.518, 10.551], [-1.796, 2.178, 10.812], [-4.439, 4.121, 10.85], [-4.664, 1.42, 11.456], [-1.559, 4.946, 11.546], [-6.897, 3.207, 11.841], [-7.071, 5.489, 12.451], [-3.224, 5.407, 12.449], [-1.362, 3.145, 12.47], [-5.068, 3.019, 12.386], [-3.173, 3.295, 13.086], [-5.322, 4.892, 13.335], [-0.972, 1.559, 13.488], [-0.707, 4.277, 14.047], [-5.46, 2.16, 14.089], [-3.403, 0.525, 14.421], [-3.496, 2.774, 14.949], [-7.237, 2.684, 14.841], [-5.286, 0.297, 14.927], [-1.591, 0.416, 15.139], [-7.114, 0.64, 15.525], [-1.76, 2.295, 15.892], [-4.63, 4.055, 15.902], [-6.68, 5.914, 17.399], [-5.796, 3.505, 17.371], [-4.477, 6.69, 17.514], [-8.883, 5.11, 17.471], [-7.596, 8.321, 17.36], [-11.072, 4.449, 17.415], [-9.759, 7.348, 17.424], [-6.024, 7.492, 19.157], [-5.168, 5.133, 19.198], [-4.274, 2.806, 19.19], [-8.197, 6.675, 19.2], [-7.346, 4.326, 19.15], [-10.422, 5.901, 19.206], [-9.573, 3.569, 19.192], [-6.684, 5.904, 20.952], [-5.822, 3.575, 20.952], [-4.479, 6.68, 20.952], [-8.89, 5.128, 20.952], [-7.546, 8.233, 20.952], [-11.096, 4.351, 20.952], [-9.752, 7.457, 20.952], [-6.012, 7.457, 22.685], [-5.15, 5.128, 22.685], [-4.288, 2.798, 22.685], [-8.218, 6.68, 22.685], [-7.356, 4.351, 22.685], [-10.424, 5.904, 22.685], [-9.562, 3.575, 22.685]]}, "structure_relaxed_by_DFT": {"cell_angstrom": [[0.481, 5.435, 0.0], [-7.479, 0.0, 0.0], [0.0, 0.0, 28.185]], "elements": ["O", "O", "O", "Li", "Li", "Ta", "Ta", "O", "O", "O", "O", "O", "O", "Li", "Li", "Ta", "Ta", "O", "O", "O", "O", "O", "O", "Li", "Li", "Ta", "Ta", "O", "O", "O", "O", "O", "O", "Li", "Li", "Ta", "Ta", "O", "O", "O", "Ni", "Ni", "Ni", "Ni", "Ni", "Ni", "Ni", "Ni", "Ni", "Ni", "Ni", "Ni", "Ni", "Ni", "Ni", "Ni", "Ni", "Ni", "Ni", "Ni", "Ni", "Ni", "Ni", "Ni", "Ni", "Ni", "Ni", "Ni"], "positions_angstrom": [[-5.466, 0.146, 5.868], [-0.092, 4.885, 6.548], [-7.205, 2.365, 6.185], [-6.221, 3.917, 5.5], [-3.553, 5.169, 7.16], [-0.966, 3.341, 7.436], [-6.665, 0.72, 7.097], [-2.742, 3.482, 7.128], [-5.316, 4.712, 8.332], [-0.912, 1.531, 8.319], [-0.644, 4.174, 9.078], [-5.748, 1.802, 8.541], [-3.409, 0.478, 9.152], [-4.297, 3.025, 8.436], [-7.16, 2.681, 9.97], [-5.335, 0.293, 9.916], [-1.669, 0.529, 9.919], [-7.137, 0.518, 10.551], [-1.796, 2.178, 10.812], [-4.434, 4.111, 10.823], [-4.663, 1.414, 11.448], [-1.554, 4.952, 11.537], [-6.894, 3.212, 11.823], [-7.076, 5.478, 12.457], [-3.216, 5.406, 12.45], [-1.355, 3.14, 12.471], [-5.066, 3.021, 12.378], [-3.173, 3.302, 13.066], [-5.322, 4.893, 13.301], [-0.962, 1.552, 13.452], [-0.701, 4.27, 14.034], [-5.446, 2.163, 14.074], [-3.405, 0.509, 14.396], [-3.508, 2.754, 14.91], [-7.239, 2.671, 14.815], [-5.29, 0.282, 14.903], [-1.6, 0.414, 15.138], [-7.117, 0.655, 15.464], [-1.782, 2.276, 15.83], [-4.618, 4.053, 15.842], [-6.66, 5.902, 17.367], [-5.813, 3.514, 17.334], [-4.472, 6.679, 17.542], [-8.866, 5.112, 17.498], [-7.582, 8.308, 17.336], [-11.04, 4.434, 17.394], [-9.78, 7.352, 17.408], [-6.02, 7.479, 19.146], [-5.156, 5.119, 19.17], [-4.272, 2.81, 19.168], [-8.192, 6.683, 19.172], [-7.334, 4.334, 19.148], [-10.412, 5.893, 19.205], [-9.565, 3.558, 19.176], [-6.676, 5.901, 20.951], [-5.814, 3.572, 20.951], [-4.47, 6.677, 20.951], [-8.882, 5.124, 20.951], [-7.538, 8.23, 20.951], [-11.087, 4.348, 20.951], [-9.744, 7.454, 20.951], [-6.004, 7.454, 22.684], [-5.142, 5.125, 22.684], [-4.28, 2.795, 22.684], [-8.21, 6.677, 22.684], [-7.348, 4.348, 22.684], [-10.415, 5.901, 22.684], [-9.553, 3.572, 22.684]]}, "notes_on_the_results": {"warnings": ["The film lies on a reconstruction that, when bare, is 0.25 J/m² above the other. The work to part assumes that the face has time to rebuild as it's bared, and would be 1.90 J/m² if it hadn't. A film that is laid cold may stay on the lower reconstruction, where it takes 1.23 J/m² to part.", "The face's reconstructions come from short searches, so the film or the bare face may prefer yet another."], "why_null": "work_to_part_by_PET_MAD_J_per_m2 and given_back_as_sides_relax_J_per_m2 weren't calculated for the slabs that give the work to part."}, "run_times": ["search of a film's placings with PET-MAD (68 atoms): 79 s on 16 vCPUs (AMD EPYC).", "r²SCAN+rVV10 relaxation of a slab, 5 runs (28 to 68 atoms): 43 to 613 s each on 16 vCPUs (AMD EPYC, Intel Xeon).", "r²SCAN+rVV10 single point of a bare slab, 2 runs (40 atoms): 40 to 55 s each on 16 vCPUs (Intel Xeon).", "r²SCAN+rVV10 single point of a bare film, with spin, in the DFT code, 2 runs (28 atoms): 49 to 68 s each on 16 vCPUs (AMD EPYC).", "r²SCAN+rVV10 single point of a joined cell, with spin, in the DFT code, 2 runs (68 atoms): 181 to 375 s each on 16 vCPUs (AMD EPYC, Intel Xeon).", "r²SCAN+rVV10 single point of a crystal (10 atoms): 14 s on 16 vCPUs (Intel Xeon).", "HSE06 single point of a crystal (10 atoms): 11 s on 16 vCPUs (AMD EPYC).", "search of a film's placings with PET-MAD (68 atoms): 86 s on 16 vCPUs (Intel Xeon).", "r²SCAN+rVV10 relaxation of a joined cell, with spin, in the DFT code (68 atoms): 3,298 s on 16 vCPUs (AMD EPYC).", "r²SCAN+rVV10 relaxation of a bare slab, 2 runs (40 atoms): 84 to 278 s each on 16 vCPUs (Intel Xeon).", "r²SCAN+rVV10 relaxation of a bare film, with spin, in the DFT code, 2 runs (28 atoms): 286 to 452 s each on 16 vCPUs (Intel Xeon)."]}